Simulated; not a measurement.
{"formula": "Fe3Ni2", "space_group": "Immm", "property": "optical response and colour of a metal", "method": {"name": "r²SCAN", "program": "dft", "known_error": "In our tests on 21 metals, its reflectance near 633 nm missed the measured one by 4 percentage points in the median, but by 19 to 28 in copper, TiN and AuAl₂, and in an earlier test by 38 in VN."}, "notes": ["The spectrum is that of independent particles, without local fields or spin–orbit coupling. The free electrons' damping isn't calculated, but taken as 0.1 eV. The transitions between bands are smeared by 0.1 eV, and their lifetimes, which would smooth peaks and dips, are left out.", "A reflectance is a flat surface's at normal incidence, and the colour is that of its mirror reflection in daylight. They and ε are means over polarisations. The film is free-standing and has that mean ε, and the sunlight is AM1.5G. The sphere is far smaller than the wavelength, and a value for a range is a mean over photon energy.", "These are the figures of the magnetic order that is given, and can change much with that order. The plasma energy and colour can be far off if the moments are false.", "The lowest plasmon is taken as the first energy at which ε₁ rises through zero with an ε₂ under 2, or under 5 if that zero is sharp. The strongest peak of energy loss can lie far higher. Over 8 eV ε₁ often grazes zero, so the plasmon can be many eV wide, and another zero could have counted. Its energy hasn't been tested against measurement.", "The remaining notes are on the crystal's structure and ground state.", "r²SCAN puts the magnetic metals Cr, Fe and Co too low in energy beside many of their compounds, so one that has been made can seem unstable, most of all where that element is among its competing phases.", "r²SCAN can give a metal moments that are too large, or that the real one lacks, and can choose the wrong order."], "caution": "The crystal's structure or ground state is in some doubt; see the notes after the results.", "structure": {"cell": {"a": 2.568, "b": 3.358, "c": 13.245}, "sites": [["Fe", "2a", 0, 0, 0], ["Fe", "4i", 0, 0, 0.1987], ["Ni", "4i", 0, 0, 0.4018]], "relaxed_in": "r²SCAN", "starting_structure": "a calculated one from the Alexandria database"}, "values": {"unscreened_plasma_energy_of_free_electrons_eV": 6.58, "least_unscreened_plasma_energy_over_polarisations_eV": 6.41, "polarisation_of_plasmon_and_onset": "none, as they are those of the mean ε", "lowest_plasmon_eV": 12.07, "interband_onset_eV": null, "reflectance_percent": {"450 nm": 58, "550 nm": 58, "633 nm": 58, "650 nm": 58}, "permittivity_at_633_nm": {"ε1": -3.4, "ε2": 22}, "interband_ε2": {"0.5 eV": 44, "0.75 eV": 32, "1 eV": 23, "1.25 eV": 20, "1.5 eV": 22, "2 eV": 21, "3 eV": 16, "5 eV": 5.6}, "plasmonic_quality_−ε1/ε2_at_633_nm": 0.16, "colour_CIELAB": {"L*": 81, "a*": 0, "b*": 0, "C*": 0}, "sunlight_absorbed_by_an_opaque_piece_percent": 35, "daylight_through_a_10_nm_film_percent": 20, "width_of_hyperbolic_range_eV": 0.0, "absorption_of_a_small_sphere_in_water_um2_per_um3": {"400 to 700 nm": 14, "700 to 1350 nm": 5.3}, "mean_interband_ε2_from_800_to_2500_nm": 27}, "ground_state": {"method": "r²SCAN", "program": "dft", "energy_above_hull_meV_per_atom": 37, "magnetic_order": "ferromagnetic"}, "notes_on_the_results": {"notes": ["The free electrons' plasma energy is 6.58 eV (6.7 along a, 6.6 along b and 6.4 along c). The mean ε₁ first rises through zero at 7.10 eV, but with an ε₂ of 3.6 that is too damped to count as a plasmon. With such a loss a zero counts only if its width is under a fifth of its energy, and this one's width is 3.82 eV. The lowest zero that is sharp, or has little loss, is the plasmon at 12.07 eV.", "Up to 8 eV, the mean ε₂ of the transitions between bands has a local peak of 4.9 at 7.4 eV. It is already over 1 at 0.3 eV, the lowest energy that is looked at, so no onset is given. A clear window, in which it stays under 1 just above the plasmon, is looked for only where the plasmon lies under 5 eV.", "At 633 nm, depending on the polarisation, it reflects 61% along a, 54% along b and 59% along c, a contrast of 7 points.", "The absorption of a small sphere of it in water has no strong, clear peak between 0.5 and 5 eV, but rises to 96 μm² per μm³ by 5 eV. The sphere's plasmon needs ε₁ near −3.5 and a small ε₂.", "From 6.86 eV to 7.36 eV, ε₁ is negative for one polarisation and positive for another. But to count as hyperbolic it has to be larger in size than ε₂ in both, and no such range is 0.05 eV wide. Within that stretch it comes nearest at 7.15 eV, where ε is −0.35 + 3.4i along a, 0.27 + 4.2i along b and 0.36 + 3.6i along c.", "The remaining notes are on the crystal's structure and ground state.", "Another structure of this formula, one from the Materials Project in space group P4/mmm, lies 18 meV per atom below the crystal."]}, "run_times": {"this_property": ["r²SCAN single point with independent-particle optics (5 atoms, 1,620 k-points, 45 empty bands, spin-polarised): 88 min on 4 vCPUs (AMD EPYC)."]}}